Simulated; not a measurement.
{"formula": "Nb6Ni16Si7", "space_group": "Fm-3m", "property": "optical response and colour of a metal", "method": {"name": "r²SCAN", "program": "dft", "known_error": "In our tests on 21 metals, its reflectance near 633 nm missed the measured one by 4 percentage points in the median, but by 19 to 28 in copper, TiN and AuAl₂, and in an earlier test by 38 in VN."}, "notes": ["The spectrum is that of independent particles, without local fields or spin–orbit coupling. The free electrons' damping isn't calculated, but taken as 0.1 eV. The transitions between bands are smeared by 0.1 eV, and their lifetimes, which would smooth peaks and dips, are left out.", "A reflectance is a flat surface's at normal incidence, and the colour is that of its mirror reflection in daylight. They and ε are means over polarisations. The film is free-standing and has that mean ε, and the sunlight is AM1.5G. The sphere is far smaller than the wavelength, and a value for a range is a mean over photon energy.", "The lowest plasmon is taken as the first energy at which ε₁ rises through zero with an ε₂ under 2, or under 5 if that zero is sharp. The strongest peak of energy loss can lie far higher. Over 8 eV ε₁ often grazes zero, so the plasmon can be many eV wide, and another zero could have counted. Its energy hasn't been tested against measurement."], "structure": {"cell": {"a": 11.171}, "sites": [["Nb", "24e", 0.2953, 0, 0], ["Ni", "32f", 0.1167, 0.1167, 0.1167], ["Ni", "32f", 0.3317, 0.3317, 0.3317], ["Si", "4a", 0, 0, 0], ["Si", "24d", 0, 0.25, 0.25]], "relaxed_in": "r²SCAN", "starting_structure": "a calculated one from the Materials Project"}, "values": {"unscreened_plasma_energy_of_free_electrons_eV": 1.78, "lowest_plasmon_eV": 20.4, "interband_onset_eV": null, "reflectance_percent": {"450 nm": 55, "550 nm": 56, "633 nm": 58, "650 nm": 59}, "permittivity_at_633_nm": {"ε1": 1.2, "ε2": 28}, "interband_ε2": {"0.5 eV": 97, "0.75 eV": 59, "1 eV": 35, "1.25 eV": 29, "1.5 eV": 26, "2 eV": 27, "3 eV": 14, "5 eV": 8.7}, "colour_CIELAB": {"L*": 80, "a*": 1, "b*": 2, "C*": 2}, "sunlight_absorbed_by_an_opaque_piece_percent": 42, "daylight_through_a_10_nm_film_percent": 19, "absorption_of_a_small_sphere_in_water_um2_per_um3": {"400 to 700 nm": 13, "700 to 1350 nm": 4.4}, "mean_interband_ε2_from_800_to_2500_nm": 45}, "ground_state": {"method": "r²SCAN", "program": "dft", "energy_above_hull_meV_per_atom": 0, "magnetic_order": "none"}, "notes_on_the_results": {"notes": ["The mean ε₁ first rises through zero at 1.09 eV, but with an ε₂ of 30 that is too damped to count as a plasmon. The lowest zero that is sharp, or has little loss, is the plasmon at 20.40 eV.", "The mean ε₂ of the transitions between bands is already over 1 at 0.3 eV, the lowest energy that is looked at, so no onset is given. A clear window, in which it stays under 1 just above the plasmon, is looked for only where the plasmon lies under 5 eV.", "The absorption of a small sphere of it in water has no strong, clear peak between 0.5 and 5 eV, but rises to 53 μm² per μm³ by 5 eV. The sphere's plasmon needs ε₁ near −3.5 and a small ε₂."]}, "run_times": {"this_property": ["r²SCAN single point with independent-particle optics (29 atoms, 6×6×6 k-mesh, 222 empty bands): 17 min on 16 vCPUs (AMD EPYC)."]}}